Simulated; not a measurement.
{"formula": "Ba2Pt2Sb", "space_group": "C2/c", "property": "orbital make-up of the electronic states", "method": {"name": "r²SCAN+rVV10, with Löwdin's projections of the states", "program": "our DFT code", "known_error": "In our tests on 61 crystals, our DFT code and VASP agreed within 0.05 eV on a centre and 1 point on a share nine times in ten, but another choice of orbitals often changes a share by 10 to 60% of itself, and typically moves a centre by 0.1 eV, or by 0.3 for an early metal's d and 0.7 for a metal's p."}, "notes": ["Our DFT code projects the states on free atoms' orbitals, made orthogonal by Löwdin's method, and our own script averages over energy, so counts and shares are approximate.", "A shell's centre is the mean energy of the middle 80% of its filled states, over all its element's atoms, and its marks are the means around their 10% and 90% points. Its count includes its share of the bonds, so a formally empty shell has one too.", "Energies are from the Fermi level, and states are counted down to −12 eV, or −17 for Ba 5p, Sb 5s and Sb 5p. A shell may have gaps between its marks, so its centre is a mean and needn't be a level. Weight in a distant band can pull a mark far out, and the centre too.", "Densities of states are of both spins, and are converged to about 5%, except beside narrow peaks and in dips. Those at the Fermi level are averaged over about 0.1 eV, so beside a steep edge they take in its tail.", "The rest of the states lies in shells that aren't named, such as most elements' outer s, or in no orbital, as between the atoms. Most metals' empty p shells aren't projected on, so their neighbours' counts and shares take in part of that weight.", "The empty d shell of Ba is projected on for the shares, and not for the counts.", "The d shell of Ba is wide enough to take in part of the neighbours' states, so its weight at the Fermi level can be too high.", "These states are calculated without spin–orbit coupling, which would split Ba 5p, Pt 5d and Sb 5p."], "structure": {"cell": {"a": 10.392, "b": 6.147, "c": 8.653, "beta": 103.8}, "sites": [["Ba", "8f", 0.1465, 0.1399, 0.1486], ["Pt", "8f", 0.1376, 0.3712, 0.4895], ["Sb", "4e", 0, 0.6375, 0.25]], "relaxed_in": "r²SCAN+rVV10", "starting_structure": "a calculated one from the Alexandria database"}, "values": {"filled_shells": {"Ba 5p": {"electrons_per_atom": 6.0, "centre_eV": -13.63, "lower_mark_eV": -14.1, "upper_mark_eV": -12.8}, "Pt 5d": {"electrons_per_atom": 9.3, "centre_eV": -2.9, "lower_mark_eV": -4.1, "upper_mark_eV": -1.6}, "Sb 5s": {"electrons_per_atom": 1.8, "centre_eV": -9.52, "lower_mark_eV": -10.4, "upper_mark_eV": -4.8}, "Sb 5p": {"electrons_per_atom": 4.1, "centre_eV": -2.95, "lower_mark_eV": -5.3, "upper_mark_eV": -0.4}}, "states_at_the_fermi_level_per_eV_per_atom": 0.62, "mean_states_per_eV_per_atom_in_ranges_from_the_fermi_level": {"−1.5 to 0 eV": 0.47, "−0.3 to 0 eV": 0.65, "0 to 0.3 eV": 0.45, "0 to 1.5 eV": 0.48}, "shares_at_the_fermi_level_percent": {"Pt 5d": 33, "Sb 5p": 30, "Ba 5d": 26, "Sb 5s": 1, "the rest": 10}, "states_at_the_fermi_level_per_eV_per_atom_of_its_element": {"Ba 5d": 0.41, "Pt 5d": 0.51, "Sb 5s": 0.025, "Sb 5p": 0.93}}, "ground_state": {"method": "r²SCAN+rVV10", "program": "our DFT code", "energy_above_hull_meV_per_atom": 87, "magnetic_order": "none"}, "notes_on_the_results": {"notes": ["Within 1.5 eV of the Fermi level the density of states, per eV and atom and averaged over about 0.1 eV, is highest (0.93) at the upper end of that range. Within 1.5 eV of the Fermi level it is lowest (0.088) at +0.65 eV."]}, "run_times": {"this_property": ["Our DFT code, r²SCAN+rVV10 single point with density of states, 2 runs (10 atoms, 245 k-points, 1,352-point k-mesh for the density of states): 55 to 57 s each on 16 vCPUs (AMD EPYC).", "Of these, the runs added for the analysis of the shells (methods run: r²SCAN+rVV10) used 15 vCPU-minutes.", "Of these, the runs added for the analysis of the Fermi level (methods run: r²SCAN+rVV10) used 15 vCPU-minutes.", "A calculation may also rest on runs that weren't added for it."]}}